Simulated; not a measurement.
{"formula": "Sc4PtZn2Ga", "space_group": "R-3m", "property": "surface energy and work function", "of": {"face": "(0 0 0 1)", "terminations": ["half a plane of Zn, with Sc at 0.86 Å beneath it as cut", "half a plane of Zn, with Sc at 1.04 Å beneath it as cut"]}, "method": {"name": "r²SCAN on a slab", "program": "dft", "known_error": "In our r²SCAN tests, work functions were 0.2 eV too low on average and up to 0.7 (37 faces of 16 crystals), and five elements' mean surface energies within 21% of measurement; compounds' are untested."}, "notes": ["The surface stress is rough: in our test on one face of a metal, it went from 0.8 to 1.9 N/m with the mesh and the thickness.", "The cut leaves half of one plane on each side, and a face that ends in a whole plane can have very different values.", "The cut breaks 21.0 Sc–Zn (2.84 to 2.90 Å), 15.7 Sc–Sc (3.31 Å), 7.9 Pt–Zn (3.34 Å), 7.9 Zn–Ga (3.29 Å), 5.2 Sc–Ga (2.90 Å) and 5.2 Sc–Pt (2.82 Å) bonds per nm², for the two new faces together.", "The slab's two sides differ, so its energy and stress are their means, and any pair of numbers is in the order of the terminations.", "The slab is bare and stoichiometric. A learned potential (PET-OMat) chose its cut and starting positions, from which r²SCAN relaxed it, with its middle held. A reconstruction may have been missed, and no other thickness was tried.", "The values leave out spin–orbit coupling."], "structure": {"cell": {"a": 4.692, "c": 22.9}, "sites": [["Sc", "6c", 0, 0, 0.1229], ["Sc", "6c", 0, 0, 0.3732], ["Pt", "3a", 0, 0, 0], ["Zn", "6c", 0, 0, 0.248], ["Ga", "3b", 0, 0, 0.5]], "relaxed_in": "r²SCAN", "starting_structure": "a calculated one from the Alexandria database", "slab": {"atoms": 32, "thickness_A": 15.3, "surface_cell": {"a": 4.69, "b": 8.13, "gamma": 90.0}}}, "values": {"mean_surface_energy_J_per_m2": 1.51, "work_function_eV": [3.71, 3.46], "mean_tensile_surface_stress_averaged_over_directions_N_per_m": 1.9, "outer_atoms_move_out_from_slab_middle_A": [{"Zn": -0.15}, {"Zn": -0.16}]}, "ground_state": {"method": "r²SCAN", "program": "dft", "energy_above_hull_meV_per_atom": 0, "magnetic_order": "none"}, "notes_on_the_results": {"notes": ["Another cut of this face gives 1.48 J/m², as the mean of its two sides."]}, "run_times": {"this_property": ["The learned potential PET-OMat, first guess at the structure, which DFT may not use (8 atoms): 8 s on 4 vCPUs (AMD EPYC).", "The learned potential PET-OMat, screening and relaxations of candidate slabs, 3 runs (at most 112 atoms): from 29 s (1 face) to 3.1 min (15 faces) on 16 vCPUs, summing to 4.1 min.", "r²SCAN relaxation in a fixed cell, 5 runs (cell with vacuum): from 19 s (16 atoms, 64 k-points, 4 steps) to 2.4 min (48 atoms, 24 k-points, 5 steps) on 16 vCPUs, summing to 6.3 min.", "r²SCAN single point, 8 runs: from 18 s (16 atoms, 144 k-points, cell with vacuum) to 2.3 min (24 atoms, 84 k-points, cell with vacuum) on 16 vCPUs, summing to 8.3 min.", "r²SCAN single point, 2 runs (8 atoms): 70 s (1,296 k-points) and 74 s (1,372 k-points) on 4 vCPUs (Intel Xeon).", "Together these used 5.2 vCPU-hours.", "These runs were for 5 cuts of its faces together."]}}